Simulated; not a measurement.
{"formula": "RbBa2PtO4", "space_group": "I4/mmm", "property": "effective masses", "method": {"name": "r²SCAN without spin–orbit coupling or phonons, as the bare bands' conductivity masses, averaged over each edge's carriers at 300 K", "program": "The DFT code and BoltzTraP2 26.3.1"}, "notes": ["A carrier's mass is the harmonic mean over directions.", "The distance to the next band is the least at one k-point, among the states within 0.1 eV of the edge.", "Spin–orbit coupling on its heavy atoms can change the masses markedly.", "The moments are held in their order, which a real crystal may have lost at 300 K. Another order, even of nearly the same energy, can halve or double a heavy mass.", "The remaining notes are on the crystal's structure and ground state.", "The magnetic orders were compared without spin–orbit coupling, which is strong on Pt, and can change which is lowest.", "r²SCAN can choose the wrong magnetic order, or give one to a crystal that really has none."], "caution": "Some of these results are doubtful; see the notes after them.", "values": {"electron_mass_mₑ": 6.5, "electron_masses_by_direction_mₑ": {"in the ab plane": 5.1, "along c": 15}, "electron_density_of_states_mass_mₑ": 4.7, "effective_density_of_conduction_states_at_300_K_per_cm3": 2.5e+20, "distance_to_the_next_conduction_band_of_its_spin_eV": 2.31, "hole_mass_mₑ": 6.4, "hole_masses_by_direction_mₑ": {"in the ab plane": 5.8, "along c": 8.1}, "hole_density_of_states_mass_mₑ": 10, "effective_density_of_valence_states_at_300_K_per_cm3": 8e+20, "distance_to_the_next_valence_band_of_its_spin_eV": 0.0}, "structure": {"cell": {"a": 6.409, "c": 7.131}, "sites": [["Rb", "2a", 0, 0, 0], ["Ba", "4d", 0, 0.5, 0.25], ["Pt", "2b", 0, 0, 0.5], ["O", "8h", 0.2826, 0.2826, 0]], "relaxed_in": "r²SCAN", "starting_structure": "a calculated one from the Alexandria database"}, "ground_state": {"method": "r²SCAN", "program": "dft", "energy_above_hull_meV_per_atom": 41, "magnetic_order": "antiferromagnetic"}, "notes_on_the_results": {"notes": ["The gap of these bands, 0.32 eV, is well under HSE06's, 1.52, but HSE06 can overstate the gaps of such compounds, so either may be the nearer.", "The real crystal may be a metal, without these band edges.", "The magnetic cell is twice as large as the crystal's primitive cell. That folds the bands, so the next band can be the same one, brought from another wavevector.", "The remaining notes are on the crystal's structure and ground state.", "Without a U, the gap in r²SCAN of a compound with moments on an open d shell can be several times too narrow.", "Spin–orbit coupling takes the ground state's largest spin moment from 0.41 to 0.25 μB."], "on_the_method": {"known_error": "We have no test on magnets or on bands as narrow as its electrons' and holes', whose masses depend strongly on the functional, and whose real carriers often hop as small polarons."}}, "run_times": {"this_property": ["r²SCAN single point with band energies, 5 runs (16 atoms, 360 k-points, spin-polarised): from 24 s (bands at 35 k-points) to 63 s (bands at 320 k-points) on 16 vCPUs (Intel Xeon), summing to 3.2 min.", "BoltzTraP2, band interpolation and Boltzmann transport (16 atoms, 10 bands, 192 irreducible k-points): 4 s on 4 vCPUs (Intel Xeon).", "Together these used 52 vCPU-minutes."]}}